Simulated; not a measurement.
{"formula": "AuGaS2", "space_group": "Pc", "property": "effective masses", "method": {"name": "r²SCAN without spin–orbit coupling or phonons, as the bare bands' conductivity masses, averaged over each edge's carriers at 300 K", "program": "The DFT code and BoltzTraP2 26.3.1", "known_error": "In our tests against HSE06 with spin–orbit coupling, r²SCAN's mean masses were 8% off for the electrons of 12 semiconductors and 13% off for the holes of nine, which were mostly too light."}, "notes": ["A carrier's mass is the harmonic mean over directions.", "The distance to the next band is the least at one k-point, among the states within 0.1 eV of the edge.", "Spin–orbit coupling on its heavy atoms can change the masses markedly.", "Coordinates of k are in the reciprocal axes of the conventional cell.", "The remaining notes are on the crystal's structure and ground state.", "The gap in r²SCAN is typically 20 to 30% too narrow, by our tests."], "caution": "The crystal's structure or ground state is in some doubt; see the notes after the results.", "structure": {"cell": {"a": 3.755, "b": 8.679, "c": 6.535, "beta": 123.61}, "sites": [["Au", "2a", 0, 0.0057, 0], ["Ga", "2a", 0.446, 0.3845, 0.5588], ["S", "2a", 0.454, 0.1808, 0.772], ["S", "2a", 0.6904, 0.3959, 0.302]], "relaxed_in": "r²SCAN", "starting_structure": "a calculated one from the Alexandria database"}, "values": {"electron_mass_mₑ": 0.43, "electron_masses_by_direction_mₑ": {"at 13° from a": 0.26, "at 13° from the normal to the ab plane": 0.43, "along b": 1.2}, "electron_density_of_states_mass_mₑ": 0.57, "effective_density_of_conduction_states_at_300_K_per_cm3": 1.1e+19, "conduction_bottom_at": "Γ", "distance_to_the_next_conduction_band_eV": 0.56, "hole_mass_mₑ": 0.78, "hole_masses_by_direction_mₑ": {"at 3° from c": 0.45, "at 3° from the normal to the bc plane": 0.67, "along b": 6.9}, "hole_density_of_states_mass_mₑ": 1.1, "effective_density_of_valence_states_at_300_K_per_cm3": 3e+19, "valence_top_at": "zone-boundary point k = (0, 0.5, 0)", "distance_to_the_next_valence_band_eV": 0.71}, "ground_state": {"method": "r²SCAN", "program": "dft", "energy_above_hull_meV_per_atom": 80, "magnetic_order": "none"}, "notes_on_the_results": {"notes": ["The remaining notes are on the crystal's structure and ground state.", "Another structure of this formula, one built by analogy with a form of AgGaS₂, in space group Cc, lies 46 meV per atom below the crystal."]}, "run_times": {"this_property": ["r²SCAN single point with band energies (8 atoms, 60 k-points, bands at 100 k-points): 39 s on 4 vCPUs (Intel Xeon).", "r²SCAN single point with band energies, 4 runs (8 atoms, 60 k-points): from 10 s (bands at 259 k-points) to 12 s (bands at 320 k-points) on 16 vCPUs, summing to 45 s.", "BoltzTraP2, band interpolation and Boltzmann transport (8 atoms, 2 bands, 616 irreducible k-points): 5 s on 4 vCPUs (AMD EPYC).", "Together these used 15 vCPU-minutes."]}}